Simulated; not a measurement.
{"title": "The residual resistivity of Pd2Al3 (D513) with vacancies on sites of Pd, 6.0 for each 100 of all its sites, which is 15% of its Pd sites", "composition, at.%": {"Al": 63.8, "Pd": 36.2}, "the perfect crystal": "Pd2Al3 (D513), P-3m1 (164)", "series": ["The residual resistivity of Pd2Al3 (D513) with vacancies on sites of Pd", "The residual resistivity of Pd2Al3 (D513) with defects, about 6 for each 100 of all the crystal's sites", "The residual resistivity of aluminides with vacancies on sites of the other element, about 6 for each 100 of all the crystal's sites"], "method": "The Kubo–Greenwood formula, summed by our own script on the levels and velocities of plane-wave PAW DFT in VASP 6.6.1, in r²SCAN, PBEsol and LDA, all on structures that PBEsol relaxed at 400 eV on 2×2×2 k-points. Each method has one self-consistent run on each cell, on 8 other inequivalent k-points, at 400 eV, with a Gaussian smearing of 0.1 eV and the PBE PAW datasets Al and Pd. These cells have no spin, since PBEsol, begun with parallel moments, had kept none over 0.15 μB by the end of its relaxation, though its iterations can lose weak ones. A periodic cell conducts perfectly by itself, so each one's conductivity, as a mean over directions, was summed with an added scattering rate η of 0.1 to 0.5 eV (a Lorentzian's half width), and fitted to 1/(ρ + aη) + cη. The result is the cells' mean ρ, and the extrapolation is our own. The atoms are at rest, so it leaves out phonons, as well as grain boundaries, surfaces, spin–orbit coupling and localisation beyond the cell.", "structures found by": "Three supercells of different shapes each had 120 Al and 80 Pd sites. In each, 12 random Pd atoms were taken out. Each cell was shaken and relaxed on the learned potential PET-MAD, and PBEsol then relaxed its atoms and its cell. The disorder is frozen in, and wasn't annealed. We didn't calculate whether the crystal would hold so much, or would hold it in this form, so a real film may instead have other defects, clusters or a second phase.", "our tests": "We compared about 680 of our results with about 3 defects for each 100 sites, in PBEsol, with the dilute limit by another method and program, which they needn't match exactly. In hosts with ample carriers, about 530 defects with no spin gave a median of 0.99 times that limit, with four fifths between 0.78 and 1.22 times, and all between 0.3 and 2.5. Another 70 weak scatterers, whose limit is under 5 µΩ·cm, gave 0.8 to 2.3 times, and 34 that were run with spin 0.2 to 1.9. In semimetals and other hosts with few carriers, 46 gave 0.1 to 3.3 times. That leaves out the cases that we call unresolved and ten whose guests lay in another place, and no larger amount was compared. The functionals share these errors, so their spread is no bound on them.", "lab check": "This method narrowly passed its lab check on crystals. r²SCAN (or PBEsol, for three with moments) was off by a factor of 1.32 on average, where our limit for passing is 1.35, against the measured residual resistivities of 21 crystals with 2 to 26% of vacancies or solutes. It gave 0.6 to 1.3 times the measured value, but 3.5 times for one nitride whose perfect crystal is unstable. It put in the right order all ten pairs that differ only in amount, and whose measured values differ by over 20%. None had interstitials or exchanged atoms, and none was of NiAl, TiN, Ru, Mo, Rh or Ir.", "doubts": ["Some of these results are doubtful; see the notes after them."], "results": {"r²SCAN": {"the residual resistivity, in µΩ·cm": 27.9, "the same from each cell alone, µΩ·cm": [30.4, 19.7, 33.6], "the same from η of 0.2 to 0.6 eV, µΩ·cm": 31.6, "the same for the perfect crystal, which should give zero, µΩ·cm": 0.5, "states at the Fermi level, per eV and atom": 0.25, "the perfect crystal's states there": 0.23}, "PBEsol": {"the residual resistivity, in µΩ·cm": 26.0, "the same from each cell alone, µΩ·cm": [27.5, 18.5, 32.0], "the same from η of 0.2 to 0.6 eV, µΩ·cm": 29.6, "the same for the perfect crystal, which should give zero, µΩ·cm": 0.6, "states at the Fermi level, per eV and atom": 0.28, "the perfect crystal's states there": 0.26}, "LDA": {"the residual resistivity, in µΩ·cm": 26.3, "the same from each cell alone, µΩ·cm": [27.7, 18.8, 32.4], "the same from η of 0.2 to 0.6 eV, µΩ·cm": 29.9, "the same for the perfect crystal, which should give zero, µΩ·cm": 0.6, "states at the Fermi level, per eV and atom": 0.28, "the perfect crystal's states there": 0.25}}, "the methods' range, as % of their mean": 7, "the resistivity over the number of defects for each 100 of all the sites, µΩ·cm": {"r²SCAN": 4.6, "PBEsol": 4.3, "LDA": 4.4}, "each element's rough share of the states at the Fermi level within the atoms' spheres, in r²SCAN, %": {"Al": 27, "Pd": 73}, "the relaxed cells, in PBEsol": {"density, g/cm³": 5.65, "the perfect crystal's density, g/cm³": 6.18, "swelling over the perfect crystal with as many sites, % by volume (unsure by 0.5 points or more)": -2.5, "the largest principal strain of any cell against the perfect crystal, at equal volumes, % (unsure by up to 2 points)": 0.5, "rms move of the atoms from their sites, Å": 0.07, "shortest and typical distance from an atom of the first element to the nearest of the second, Å": {"Pd–Pd": [2.82, 2.88], "Pd–Al": [2.45, 2.51], "Al–Al": [2.64, 2.82]}}, "the first cell": {"vectors, Å": [[-6.264, 10.826, 5.128], [12.522, 7.223, -0.02], [-2.059, 3.605, -15.339]], "atoms, Å": [["Al", 10.46, 10.82, -15.33], ["Al", -2.06, 6.04, -11.94], ["Al", 0.04, 4.81, -13.51], ["Al", -2.07, 3.73, -10.23], ["Al", -2.08, 6.03, -6.97], ["Al", -0.07, 4.9, -8.46], ["Al", -2.07, 3.61, -5.11], ["Al", -2.08, 6.02, -1.81], ["Al", 0.03, 4.83, -3.3], ["Al", 10.43, 10.83, -0.03], ["Al", -4.15, 9.61, -11.97], ["Al", -2.1, 8.4, -13.43], ["Al", -3.96, 7.34, -10.19], ["Al", -4.12, 9.64, -6.98], ["Al", -2.09, 8.34, -8.51], ["Al", 8.36, 14.44, -5.1], ["Al", -4.14, 9.64, -1.8], ["Al", -2.05, 8.43, -3.29], ["Al", -4.16, 7.23, 0.0], ["Al", -4.16, 9.61, 3.32], ["Al", -2.08, 8.42, 1.83], ["Al", -6.15, 10.77, -10.2], ["Al", -6.24, 13.27, -6.9], ["Al", -4.14, 12.01, -8.39], ["Al", -6.24, 10.86, -5.08], ["Al", 0.03, 2.43, -6.93], ["Al", -4.15, 12.06, -3.28], ["Al", -6.25, 10.84, -0.01], ["Al", 0.0, 2.41, -1.81], ["Al", -4.16, 12.05, 1.83], ["Al", 2.17, 3.68, -5.1], ["Al", 2.09, 6.01, -1.79], ["Al", 4.19, 4.84, -3.35], ["Al", 2.09, 3.59, -0.01], ["Al", -0.03, 9.56, -11.98], ["Al", 2.15, 8.39, -13.43], ["Al", 0.44, 7.22, -10.23], ["Al", 0.01, 9.59, -6.91], ["Al", 2.14, 8.49, -8.42], ["Al", 0.03, 7.24, -5.07], ["Al", 0.03, 9.66, -1.76], ["Al", 2.19, 8.45, -3.28], ["Al", 0.08, 7.23, 0.06], ["Al", 0.03, 9.62, 3.3], ["Al", 2.09, 8.41, 1.75], ["Al", -2.16, 10.62, -10.19], ["Al", -2.05, 13.24, -6.9], ["Al", 0.05, 11.98, -8.4], ["Al", -2.05, 10.84, -5.04], ["Al", -1.99, 13.2, -1.75], ["Al", 0.08, 12.06, -3.27], ["Al", -2.02, 10.88, 0.03], ["Al", -2.08, 13.25, 3.31], ["Al", 0.0, 12.04, 1.74], ["Al", -4.13, 14.42, -10.19], ["Al", 2.16, 5.94, -12.01], ["Al", -2.04, 15.59, -8.41], ["Al", -4.14, 14.54, -5.06], ["Al", 2.12, 6.04, -7.03], ["Al", -2.11, 15.7, -3.21], ["Al", 6.25, 3.7, 0.01], ["Al", 4.13, 9.6, -12.12], ["Al", 6.27, 8.42, -13.56], ["Al", 3.93, 7.22, -10.22], ["Al", 4.19, 9.63, -6.85], ["Al", 6.27, 8.43, -8.43], ["Al", 4.27, 7.07, -5.19], ["Al", 4.1, 9.59, -1.86], ["Al", 6.22, 8.38, -3.36], ["Al", 4.18, 7.18, 0.08], ["Al", 2.06, 13.21, -12.05], ["Al", 4.2, 12.06, -13.57], ["Al", 2.09, 10.72, -10.22], ["Al", 2.1, 13.22, -6.87], ["Al", 4.21, 12.02, -8.42], ["Al", 2.18, 10.82, -5.16], ["Al", 1.99, 13.21, -1.86], ["Al", 4.14, 12.01, -3.37], ["Al", 2.01, 10.8, 0.03], ["Al", 2.07, 13.21, 3.26], ["Al", 4.16, 12.02, 1.78], ["Al", 0.02, 14.39, -10.23], ["Al", 0.01, 16.84, -6.93], ["Al", 2.12, 15.62, -8.42], ["Al", 0.1, 14.39, -5.11], ["Al", 6.27, 6.02, -6.89], ["Al", 2.08, 15.68, -3.33], ["Al", -0.09, 14.6, 0.05], ["Al", 6.23, 5.98, -1.79], ["Al", 2.06, 15.65, 1.79], ["Al", 8.29, 7.17, -5.16], ["Al", 8.32, 9.62, -1.85], ["Al", 10.43, 8.43, -3.33], ["Al", 8.23, 7.17, -0.02], ["Al", 6.28, 13.24, -12.06], ["Al", 8.37, 12.04, -13.54], ["Al", 6.27, 10.84, -10.23], ["Al", 6.27, 13.24, -6.95], ["Al", 8.4, 12.06, -8.45], ["Al", 6.22, 10.79, -5.16], ["Al", 6.24, 13.22, -1.84], ["Al", 8.35, 12.03, -3.33], ["Al", 6.22, 10.83, -0.07], ["Al", 6.26, 13.22, 3.28], ["Al", 8.34, 12.03, 1.8], ["Al", 4.21, 14.41, -10.25], ["Al", 4.18, 16.87, -6.94], ["Al", 6.32, 15.65, -8.44], ["Al", 4.14, 14.43, -5.16], ["Al", 4.17, 16.85, -1.83], ["Al", 6.28, 15.65, -3.32], ["Al", 4.15, 14.42, -0.06], ["Al", 4.18, 16.84, 3.29], ["Al", 6.26, 15.64, 1.8], ["Al", 2.12, 18.04, -10.24], ["Al", 8.34, 9.65, -12.05], ["Al", 4.18, 19.26, -8.42], ["Al", 2.06, 18.08, -5.12], ["Al", 8.33, 9.61, -6.95], ["Al", 4.19, 19.27, -3.31], ["Pd", 0.0, 2.41, 0.84], ["Pd", 0.03, 4.91, -10.99], ["Pd", 0.07, 4.85, -5.95], ["Pd", -2.06, 6.01, -4.32], ["Pd", 0.01, 4.83, -0.77], ["Pd", -2.08, 6.01, 0.83], ["Pd", -2.06, 8.43, -5.93], ["Pd", -4.15, 9.63, -4.31], ["Pd", -2.04, 8.43, -0.79], ["Pd", -4.16, 9.64, 0.81], ["Pd", -4.11, 11.98, -10.99], ["Pd", -6.22, 13.19, -9.4], ["Pd", -4.13, 12.05, -5.88], ["Pd", -6.25, 13.31, -4.3], ["Pd", -4.13, 12.08, -0.78], ["Pd", 0.02, 2.43, -4.32], ["Pd", -4.17, 12.01, 4.34], ["Pd", 2.16, 6.05, -4.3], ["Pd", 4.16, 4.83, -0.79], ["Pd", 2.11, 5.98, 0.87], ["Pd", -0.02, 9.52, -9.44], ["Pd", 2.14, 8.39, -5.91], ["Pd", 0.09, 9.65, -4.25], ["Pd", 0.01, 9.62, 0.79], ["Pd", 0.01, 11.94, -11.02], ["Pd", -2.05, 13.16, -9.42], ["Pd", 0.02, 12.01, -5.89], ["Pd", -2.04, 13.3, -4.24], ["Pd", -2.04, 13.28, 0.78], ["Pd", -2.06, 15.64, -11.03], ["Pd", 2.14, 6.04, -14.52], ["Pd", -2.05, 15.65, -5.89], ["Pd", 6.19, 8.41, -11.06], ["Pd", 4.19, 9.6, -9.44], ["Pd", 6.23, 8.39, -5.89], ["Pd", 6.19, 8.39, -0.86], ["Pd", 4.16, 9.6, 0.77], ["Pd", 4.16, 11.98, -11.06], ["Pd", 2.12, 13.2, -9.43], ["Pd", 4.18, 12.04, -5.89], ["Pd", 4.08, 11.99, -0.88], ["Pd", 2.05, 13.26, 0.76], ["Pd", 2.1, 15.63, -11.04], ["Pd", 0.01, 16.85, -9.43], ["Pd", 2.09, 15.65, -5.9], ["Pd", -0.05, 16.85, -4.29], ["Pd", 2.03, 15.61, -0.83], ["Pd", 2.06, 15.63, 4.29], ["Pd", 8.32, 9.6, -4.34], ["Pd", 10.42, 8.42, -0.82], ["Pd", 8.32, 9.6, 0.76], ["Pd", 8.37, 12.1, -11.03], ["Pd", 6.33, 13.26, -9.45], ["Pd", 8.36, 12.03, -5.95], ["Pd", 6.24, 13.23, -4.34], ["Pd", 8.34, 12.03, -0.82], ["Pd", 6.23, 13.23, 0.76], ["Pd", 6.34, 15.63, -11.03], ["Pd", 4.23, 16.84, -9.45], ["Pd", 6.29, 15.67, -5.95], ["Pd", 4.18, 16.84, -4.34], ["Pd", 6.26, 15.65, -0.81], ["Pd", 4.15, 16.84, 0.78], ["Pd", 4.21, 19.24, -11.03], ["Pd", 8.32, 9.63, -14.57], ["Pd", 4.19, 19.29, -5.92], ["Pd", 8.37, 9.66, -9.46], ["Pd", 10.44, 8.43, -5.94]]}, "notes_on_the_results": {"doubts": ["In r²SCAN, PBEsol and LDA the cells differ so much that the value is over 15% unsure."]}, "run_times": ["relaxations with the learned potential PET-MAD, and not DFT, 4 runs (188 to 200 atoms): 21 to 55 s each on 4 vCPUs (AMD EPYC, Intel Xeon).", "PBEsol test for moments, in VASP, 4 runs (188 to 200 atoms): 673 to 1,142 s each on 32 vCPUs (AMD EPYC, Intel Xeon).", "PBEsol relaxation, in VASP, 4 runs (188 to 200 atoms): 405 to 1,893 s each on 32 vCPUs (AMD EPYC).", "r²SCAN single point with optical matrix elements, in VASP, 6 runs (188 to 200 atoms): 1,380 to 2,376 s each on 32 vCPUs (AMD EPYC, Intel Xeon).", "PBEsol single point with optical matrix elements, in VASP, 6 runs (188 to 200 atoms): 790 to 1,315 s each on 32 vCPUs (AMD EPYC, Intel Xeon).", "LDA single point with optical matrix elements, in VASP, 6 runs (188 to 200 atoms): 995 to 1,509 s each on 32 vCPUs (AMD EPYC)."]}